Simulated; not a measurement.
{"formula": "MgMn4Pd5", "space_group": "Pmmm", "property": "relaxed structure and formation energy", "method": {"name": "r²SCAN", "program": "dft", "known_error": "On magnetic metals in our tests, it missed measured formation enthalpies by 0.08 eV per atom and volumes by 2% on average. Its competing phases and elements may have used any of our builds. Put on one zero, their energies agreed within 0.13 meV per atom in nine of ten, but about one magnetic run in fifty ended in another state."}, "notes": ["A learned potential took the relaxation's first steps, and DFT finished it. No distortion of lower symmetry was looked for, except any that an order of spins or orbitals brings, so the crystal may be unstable against one.", "The hull is built from a list of measured and predicted phases of these elements, in the same method. Most of those were relaxed by a learned potential and then loosely by DFT, which in a few left the potential's cell as it was.", "In our tests the cohesive energies of 22 transition metals missed by 0.4 eV per atom on average, and a compound carries its elements' errors in proportion.", "The states at the Fermi level are averaged over about 0.1 eV.", "A label such as Mn1 counts that element's sites, in the structure's order.", "The formation energy is relative to hcp Mg, antiferromagnetic δ-Mn (lower in r²SCAN than its usual form) and fcc Pd (ferromagnetic in r²SCAN, unlike the real metal; the moments lower that metal by about 10 meV per Pd atom).", "Our list of phases has no other structure of this formula, so none was compared.", "r²SCAN can give a metal moments that are too large, or that the real one lacks, and can choose the wrong order.", "r²SCAN's large moments on Mn made several metals' volumes over 5% too large in our tests."], "structure": {"cell": {"a": 2.888, "b": 3.572, "c": 14.473}, "sites": [["Mg", "1a", 0, 0, 0], ["Mn", "2q", 0, 0, 0.2038], ["Mn", "2q", 0, 0, 0.4011], ["Pd", "1h", 0.5, 0.5, 0.5], ["Pd", "2t", 0.5, 0.5, 0.1047], ["Pd", "2t", 0.5, 0.5, 0.3026]], "relaxed_in": "r²SCAN", "before_relaxation": {"source": "a calculated one from the Alexandria database", "space_group": "P4/mmm", "cell": {"a": 3.192, "c": 15.085}, "sites": [["Mg", "1a", 0, 0, 0], ["Mn", "2g", 0, 0, 0.2014], ["Mn", "2g", 0, 0, 0.4005], ["Pd", "1d", 0.5, 0.5, 0.5], ["Pd", "2h", 0.5, 0.5, 0.1036], ["Pd", "2h", 0.5, 0.5, 0.3013]]}}, "values": {"formation_energy_eV_per_atom": -0.568, "energy_above_hull_meV_per_atom": 11, "cohesive_energy_eV_per_atom": 4.08, "band_gap_eV": 0.0, "states_at_fermi_level_per_eV_per_atom": 0.19, "unenhanced_sommerfeld_coefficient_mJ_per_K2_per_mol_of_atoms": 0.44, "density_g_per_cm3": 8.63, "volume_Å3_per_atom": 14.93, "magnetic_order": "antiferromagnetic", "kind_of_order_is_decided_in_this_method": true, "net_moment_μB_per_formula_unit": 0.0, "dimensions_of_bonding": 3, "is_polar": false, "nearest_neighbours_Å": {"Mn–Pd": 2.7, "Mg–Pd": 2.75}, "neighbours": {"Mg": "8 Pd at 2.75 Å, 2 Mg at 2.89 Å and 2 Mn at 2.95 Å [cuboctahedron]", "Mn1": "8 Pd at 2.71 Å, 3 Mn (1 at 2.86 and 2 at 2.89 Å) and 1 Mg at 2.95 Å [cuboctahedron]", "Mn2": "8 Pd (4 at 2.70 and 4 at 2.71 Å) and 4 Mn (2 at 2.86 and 2 at 2.89 Å) [cuboctahedron]", "Pd1": "8 Mn at 2.71 Å and 4 Pd (2 at 2.86 and 2 at 2.89 Å) [cuboctahedron]", "Pd2": "4 Mn at 2.71 Å, 4 Mg at 2.75 Å and 4 Pd (1 at 2.87, 2 at 2.89 and 1 at 3.03 Å) [cuboctahedron]", "Pd3": "8 Mn (4 at 2.70 and 4 at 2.71 Å) and 4 Pd (1 at 2.86, 1 at 2.87 and 2 at 2.89 Å) [cuboctahedron]"}, "lowest_mixture_of_other_formulas": [{"formula": "MnPd", "space_group": "P4/mmm", "share_of_atoms": 0.8, "formation_energy_eV_per_atom": -0.544, "structure_is_from": "the Materials Project"}, {"formula": "MgPd", "space_group": "Pm-3m", "share_of_atoms": 0.2, "formation_energy_eV_per_atom": -0.717, "structure_is_from": "the Materials Project"}], "energy_above_that_mixture_meV_per_atom": 11}, "notes_on_the_results": {"notes": ["The crystal's relaxation began in space group P4/mmm with 10 atoms in the primitive cell, and didn't keep that symmetry.", "Its electrons could fill whole bands, but these overlap the next by at least 1.26 eV."]}, "run_times": {"relaxation_and_ground_state": ["The learned potential PET-OMat, first guess at the structure, which DFT may not use (10 atoms): 9 s on 4 vCPUs (Intel Xeon).", "r²SCAN single point, 17 runs (spin-polarised): from 14 s (10 atoms, 64 k-points) to 43 s (10 atoms, 576 k-points) on 4 vCPUs (Intel Xeon), summing to 7.5 min.", "r²SCAN single point, 29 runs (spin-polarised): from 7 s (20 atoms, 144 k-points, light settings) to 59 s (20 atoms, 288 k-points) on 16 vCPUs, summing to 12 min.", "r²SCAN relaxation, 11 runs (spin-polarised): from 17 s (20 atoms, 128 k-points, 4 steps) to 72 s (10 atoms, 576 k-points, 6 steps) on 16 vCPUs, summing to 6.9 min.", "r²SCAN single point with band energies (20 atoms, 308 k-points, bands at 150 k-points, spin-polarised): 54 s on 16 vCPUs (Intel Xeon).", "Together these used 5.8 vCPU-hours."]}}